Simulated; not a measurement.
{"material": "amorphous SiO₂/largely crystalline HfO₂ with an oxide layer of 50% Sc and 50% V", "family": "dipole layers between amorphous silica and largely crystalline hafnia", "design": {"dopant": "Sc", "codopant": "V", "share": 50}, "added_cations_1e14_per_cm2": {"Sc": 3.63, "V": 3.63}, "method": "Learned potentials made this structure. NEP89 quenched the two films, and PET-MAD relaxed them, and then, with every mass set to 25 u, melted the middle of the stack at 5000 K, held it at 3200 K for 4.5 ps, cooled it to 1400 K in 9 ps and then to 100 K, and relaxed it. r²SCAN at 500 eV (PAW, Γ point, dipole correction) then relaxed it for up to 12 steps, towards 0.12 eV/Å. Atoms tagged 0 stayed where the potentials put them, and those tagged 2 moved as one body. The undoped stacks' and crystalline oxides' values were calculated beforehand in the DFT code, with the same PAW files. A threshold shift is the vacuum step of a blank, which is the same stack with a layer of HfO₂, less this stack's.", "check_against_measurements": "This method missed its check: for six elements, differences between mean shifts were 0.32 V off, where 0.25 was allowed and predicting no change gives 0.44. That supports a large change's direction, and not its size. The other quantities are unchecked. Measured with Sc alone, in other stacks: −0.05 V for a whole film of its oxide, with fixed charge taken out (Adachi et al., ECS Transactions 11(4), 157, 2007). No measured shift was compared for V.", "limits": "There is no silicon channel, gate metal or fixed charge, and the layer was put at the interface by hand. The potentials have no explicit long-range electrostatics. PET-MAD's energies favour large dipoles more than r²SCAN's do, so it probably exaggerates differences between layers. The slab's free faces can set its gap. The melt's height is fixed by an assumed volume for each oxide, which the added thickness mostly repeats.", "note": "This is one small glass. Its step scatters from glass to glass by 0.6 to 1.2 V, depending on the layer, so only the mean of many is a prediction. A state's shares are as the DFT code divides it among the atoms, and another division would give other shares.", "zero_of_the_shifts": "The blank only adds HfO₂ to HfO₂, which should shift nothing, yet its vacuum step lies 0.26 ± 0.05 V from that of the stack with no layer, for an unknown cause. So the zero of these shifts is unsure by about that much, and those from the blank were mostly more negative than the measured ones. This layer's mean shift is negative from the blank and positive from the stack with no layer, so the calculation doesn't show which way it moves a threshold.", "threshold_shift_of_all_cells_V": {"mean": -0.174, "standard_error": 0.071, "cells": 126, "mean_from_the_stack_with_no_layer": 0.092}, "r2SCAN": {"vacuum_step_hafnia_less_silica_eV": -0.671, "slab_gap_eV": 2.566, "highest_filled_state_shares": {"O": 0.94, "Si": 0.0, "Hf": 0.04, "V": 0.0, "Sc": 0.01}, "lowest_empty_state_shares": {"O": 0.24, "Si": 0.0, "Hf": 0.03, "V": 0.73, "Sc": 0.0}, "threshold_shift_V": -0.913, "largest_force_left_eV_per_angstrom": 0.099, "dopants": {"Sc": {"effective_coordination_number": 5.47, "oxygen_bond_angstrom": 2.1, "share_of_its_oxygens_on_Si": 0.14, "share_of_its_oxygens_on_Hf": 0.76}, "V": {"effective_coordination_number": 3.87, "oxygen_bond_angstrom": 1.732, "share_of_its_oxygens_on_Si": 0.12, "share_of_its_oxygens_on_Hf": 0.5}}, "Si_O_Si_bridges": 45, "oxygens_on_one_Si": 6, "O_O_bonds": 0}, "structure_from_the_learned_potentials": {"cell_angstrom": [10.5, 10.5, 29.0], "elements": "O O Si O O O O Si O O O Si O O O Si O Si Si O O O O O O O Si O Si Si O O O Si O O Si O Si O Si O O O O Si O O Si O Si O O O O Si O O Si O O Si Si O O Si Si O Si Si O O O Hf O Hf O Hf Hf Hf Hf Hf O O O O O Hf O O O O O O O Hf O Hf O Hf O Hf O O Hf O Hf O Hf O O O Hf O O O O Hf O O O O O Hf O Hf Hf O O O Hf O Hf O O O O Hf O Hf O O O O O V O O V O Sc V V O O O O Sc O O O O Sc O Sc O O O", "tags": "011101100111100111110100110110010101000001100110000011000111101100001101111222121222221211121211222122211122121111222122121211211211111122222121111111111111111111111111", "positions_angstrom": [[8.967, 6.445, 8.077], [1.773, 8.96, 15.174], [0.867, 3.38, 11.909], [4.996, 6.906, 9.522], [9.405, 0.626, 7.963], [8.952, 4.107, 18.185], [9.231, 5.062, 10.185], [9.169, 3.607, 6.208], [5.308, 5.463, 5.249], [5.467, 1.903, 18.252], [8.197, 8.449, 12.711], [7.987, 7.067, 13.604], [4.4, 8.224, 14.416], [7.286, 8.563, 7.841], [1.901, 3.538, 7.49], [1.439, 0.692, 11.201], [0.441, 7.81, 13.444], [1.999, 4.339, 8.944], [9.473, 10.262, 9.372], [2.966, 9.337, 9.573], [4.008, 9.13, 7.33], [3.603, 4.724, 9.086], [6.119, 5.39, 7.682], [0.86, 5.498, 8.75], [8.164, 10.032, 10.444], [2.084, 9.855, 11.951], [3.455, 10.267, 8.325], [9.78, 3.604, 12.109], [3.414, 9.37, 11.12], [6.698, 5.622, 6.13], [3.082, 10.198, 5.168], [0.201, 0.328, 10.244], [2.336, 0.606, 7.501], [7.598, 8.673, 11.242], [7.866, 4.524, 5.783], [1.021, 1.799, 12.26], [9.377, 0.523, 6.336], [7.292, 7.122, 5.774], [1.704, 3.716, 5.887], [3.676, 7.601, 5.034], [1.979, 0.696, 5.907], [2.664, 1.387, 10.362], [6.019, 8.272, 11.464], [3.804, 6.419, 7.214], [4.608, 0.813, 8.848], [5.717, 3.949, 11.855], [7.231, 3.914, 11.305], [8.884, 2.026, 5.884], [8.414, 7.812, 8.751], [9.402, 3.874, 7.793], [4.685, 5.792, 8.405], [0.396, 0.261, 5.759], [1.49, 3.719, 10.409], [5.114, 5.489, 11.654], [2.661, 4.949, 5.324], [9.754, 5.168, 8.698], [0.123, 4.007, 5.526], [1.642, 4.166, 13.087], [8.651, 4.637, 11.607], [0.144, 7.557, 16.556], [7.939, 7.453, 10.227], [7.172, 8.71, 6.207], [1.326, 4.711, 14.592], [4.942, 2.726, 11.014], [8.358, 9.813, 5.838], [4.127, 9.036, 5.713], [3.829, 6.07, 5.631], [2.122, 2.226, 5.331], [5.04, 7.023, 11.127], [4.304, 1.355, 10.404], [5.762, 9.239, 5.541], [9.739, 8.756, 8.856], [2.201, 6.126, 14.663], [8.969, 0.618, 19.766], [4.908, 5.385, 15.574], [3.871, 9.44, 22.431], [0.37, 5.559, 23.911], [2.118, 1.604, 23.534], [3.847, 8.395, 18.661], [7.367, 4.196, 22.441], [5.479, 5.748, 19.902], [2.12, 6.856, 23.539], [9.11, 5.607, 21.959], [7.372, 8.004, 23.966], [9.107, 0.356, 21.948], [0.369, 8.002, 23.962], [3.802, 1.671, 20.137], [0.369, 4.193, 22.436], [7.378, 9.642, 20.083], [4.086, 7.339, 16.843], [0.118, 1.761, 19.318], [5.622, 8.326, 22.15], [3.634, 7.815, 11.66], [2.118, 5.606, 21.956], [0.214, 6.999, 19.971], [0.629, 3.279, 17.691], [7.367, 2.751, 23.964], [7.369, 9.442, 22.431], [9.116, 3.08, 22.147], [9.314, 5.511, 19.688], [9.118, 8.326, 22.147], [0.368, 9.441, 22.432], [7.364, 0.309, 23.905], [2.194, 9.762, 18.457], [9.273, 5.819, 16.408], [0.259, 9.841, 20.255], [9.115, 1.606, 23.533], [5.617, 3.08, 22.15], [1.906, 0.743, 19.726], [5.62, 5.608, 21.957], [7.273, 1.81, 20.301], [3.756, 6.916, 20.098], [9.004, 0.66, 16.437], [5.677, 2.762, 15.972], [3.871, 0.306, 23.904], [2.121, 3.077, 22.144], [0.369, 2.75, 23.956], [7.317, 8.539, 18.19], [5.616, 0.357, 21.946], [3.87, 8.001, 23.961], [7.394, 4.772, 20.27], [2.119, 8.327, 22.147], [5.878, 7.489, 19.019], [5.621, 6.855, 23.544], [2.276, 2.131, 18.152], [3.903, 3.181, 18.76], [5.617, 1.602, 23.534], [9.189, 9.702, 17.983], [3.875, 4.399, 20.396], [0.361, 0.309, 23.904], [5.589, 0.564, 19.873], [10.209, 2.171, 16.37], [1.98, 5.867, 19.865], [6.467, 6.739, 14.045], [5.561, 4.433, 18.418], [4.377, 0.435, 15.835], [7.366, 5.56, 23.921], [9.118, 6.857, 23.543], [3.866, 2.749, 23.963], [3.869, 4.193, 22.438], [2.116, 0.354, 21.951], [0.458, 4.403, 20.256], [3.869, 5.559, 23.913], [4.111, 9.616, 20.301], [10.267, 4.97, 14.91], [5.653, 0.884, 16.623], [1.873, 3.982, 15.937], [8.514, 6.885, 18.27], [6.046, 4.183, 15.158], [4.572, 0.011, 11.337], [0.451, 8.492, 18.583], [0.134, 8.482, 14.986], [5.31, 7.3, 15.45], [2.643, 4.728, 18.278], [5.602, 9.946, 18.03], [8.126, 1.467, 18.055], [6.56, 8.089, 16.334], [2.302, 6.052, 16.757], [9.755, 9.945, 15.014], [0.367, 5.363, 17.64], [2.103, 7.308, 18.364], [7.566, 4.7, 15.714], [2.455, 7.873, 13.685], [8.838, 7.265, 14.957], [7.232, 3.18, 18.742], [5.762, 3.697, 13.442], [7.093, 0.48, 15.751], [8.461, 5.844, 12.639]]}, "structure_after_r2SCAN": {"cell_angstrom": [10.5, 10.5, 29.0], "elements": "O O Si O O O O Si O O O Si O O O Si O Si Si O O O O O O O Si O Si Si O O O Si O O Si O Si O Si O O O O Si O O Si O Si O O O O Si O O Si O O Si Si O O Si Si O Si Si O O O Hf O Hf O Hf Hf Hf Hf Hf O O O O O Hf O O O O O O O Hf O Hf O Hf O Hf O O Hf O Hf O Hf O O O Hf O O O O Hf O O O O O Hf O Hf Hf O O O Hf O Hf O O O O Hf O Hf O O O O O V O O V O Sc V V O O O O Sc O O O O Sc O Sc O O O", "tags": "011101100111100111110100110110010101000001100110000011000111101100001101111222121222221211121211222122211122121111222122121211211211111122222121111111111111111111111111", "positions_angstrom": [[8.967, 6.445, 8.077], [1.788, 9.056, 15.098], [0.871, 3.388, 11.891], [4.993, 6.926, 9.496], [9.405, 0.626, 7.963], [9.032, 4.218, 18.065], [9.238, 5.063, 10.18], [9.169, 3.607, 6.208], [5.308, 5.463, 5.249], [5.545, 1.992, 18.149], [8.185, 8.486, 12.675], [7.989, 7.099, 13.554], [4.442, 8.338, 14.325], [7.286, 8.563, 7.841], [1.901, 3.538, 7.49], [1.444, 0.708, 11.203], [0.471, 7.873, 13.374], [1.995, 4.339, 8.939], [9.48, 10.266, 9.368], [2.966, 9.341, 9.568], [4.008, 9.13, 7.33], [3.599, 4.729, 9.084], [6.119, 5.39, 7.682], [0.86, 5.498, 8.75], [8.154, 10.053, 10.41], [2.107, 9.872, 11.942], [3.455, 10.267, 8.325], [9.786, 3.61, 12.108], [3.436, 9.387, 11.106], [6.698, 5.622, 6.13], [3.082, 10.198, 5.168], [0.213, 0.332, 10.24], [2.336, 0.606, 7.501], [7.584, 8.703, 11.211], [7.866, 4.524, 5.783], [1.027, 1.812, 12.265], [9.377, 0.523, 6.336], [7.292, 7.122, 5.774], [1.704, 3.716, 5.887], [3.676, 7.601, 5.034], [1.979, 0.696, 5.907], [2.673, 1.4, 10.367], [6.005, 8.313, 11.413], [3.804, 6.419, 7.214], [4.608, 0.813, 8.848], [5.73, 3.968, 11.828], [7.246, 3.915, 11.287], [8.884, 2.026, 5.884], [8.414, 7.812, 8.751], [9.402, 3.874, 7.793], [4.685, 5.792, 8.405], [0.396, 0.261, 5.759], [1.473, 3.695, 10.379], [5.132, 5.505, 11.606], [2.661, 4.949, 5.324], [9.754, 5.168, 8.698], [0.123, 4.007, 5.526], [1.677, 4.216, 13.013], [8.66, 4.644, 11.6], [0.135, 7.683, 16.476], [7.938, 7.463, 10.225], [7.172, 8.71, 6.207], [1.384, 4.79, 14.511], [4.953, 2.744, 10.988], [8.358, 9.813, 5.838], [4.127, 9.036, 5.713], [3.829, 6.07, 5.631], [2.122, 2.226, 5.331], [5.046, 7.042, 11.101], [4.311, 1.371, 10.397], [5.762, 9.239, 5.541], [9.739, 8.757, 8.859], [2.258, 6.207, 14.564], [9.043, 0.72, 19.646], [4.903, 5.482, 15.514], [3.938, 9.553, 22.304], [0.437, 5.672, 23.784], [2.186, 1.717, 23.408], [3.905, 8.499, 18.545], [7.434, 4.309, 22.314], [5.55, 5.85, 19.778], [2.187, 6.969, 23.412], [9.177, 5.719, 21.833], [7.439, 8.117, 23.839], [9.174, 0.469, 21.821], [0.436, 8.115, 23.835], [3.88, 1.776, 20.035], [0.436, 4.306, 22.31], [7.447, 9.742, 19.948], [4.154, 7.429, 16.747], [0.182, 1.871, 19.225], [5.689, 8.439, 22.024], [3.64, 7.829, 11.633], [2.185, 5.718, 21.829], [0.283, 7.106, 19.851], [0.699, 3.381, 17.618], [7.434, 2.864, 23.837], [7.436, 9.555, 22.305], [9.183, 3.193, 22.021], [9.379, 5.622, 19.581], [9.185, 8.439, 22.021], [0.435, 9.554, 22.306], [7.431, 0.422, 23.779], [2.26, 9.864, 18.337], [9.339, 5.904, 16.337], [0.326, 9.948, 20.128], [9.182, 1.718, 23.407], [5.684, 3.192, 22.023], [1.984, 0.836, 19.614], [5.688, 5.721, 21.831], [7.348, 1.918, 20.178], [3.822, 7.019, 19.963], [9.067, 0.769, 16.312], [5.761, 2.884, 15.924], [3.938, 0.419, 23.778], [2.188, 3.19, 22.018], [0.436, 2.862, 23.83], [7.381, 8.645, 18.063], [5.683, 0.47, 21.819], [3.937, 8.114, 23.835], [7.46, 4.875, 20.142], [2.186, 8.439, 22.02], [5.956, 7.587, 18.892], [5.688, 6.968, 23.417], [2.341, 2.223, 18.065], [3.978, 3.265, 18.656], [5.684, 1.715, 23.408], [9.26, 9.81, 17.853], [3.952, 4.507, 20.272], [0.428, 0.422, 23.777], [5.667, 0.66, 19.757], [10.307, 2.248, 16.292], [2.044, 5.975, 19.741], [6.462, 6.75, 13.957], [5.629, 4.531, 18.299], [4.433, 0.592, 15.758], [7.433, 5.672, 23.795], [9.185, 6.97, 23.417], [3.933, 2.862, 23.837], [3.936, 4.306, 22.312], [2.183, 0.467, 21.825], [0.524, 4.508, 20.122], [3.936, 5.672, 23.786], [4.17, 9.726, 20.172], [10.332, 5.064, 14.829], [5.744, 0.989, 16.522], [1.955, 4.063, 15.843], [8.567, 6.982, 18.161], [6.075, 4.308, 15.104], [4.583, 0.032, 11.329], [0.518, 8.593, 18.457], [0.148, 8.566, 14.907], [5.348, 7.408, 15.348], [2.712, 4.804, 18.178], [5.675, 10.044, 17.905], [8.184, 1.561, 17.927], [6.602, 8.216, 16.196], [2.45, 6.098, 16.652], [9.772, 10.024, 14.887], [0.46, 5.471, 17.526], [2.166, 7.401, 18.221], [7.604, 4.821, 15.633], [2.463, 7.976, 13.618], [8.85, 7.324, 14.888], [7.301, 3.282, 18.618], [5.762, 3.742, 13.413], [7.156, 0.599, 15.602], [8.476, 5.872, 12.601]]}, "run_times": ["melt and quench of 2 cells with the learned potential PET-MAD, 64 runs (168 atoms): 1,994 to 5,073 s each on 4 vCPUs (AMD EPYC, Intel Xeon).", "r²SCAN relaxation, 128 runs (168 atoms): 128 to 999 s each on 16 vCPUs (AMD EPYC, Intel Xeon).", "HSE06 single point, 4 runs (168 atoms): 721 to 1,553 s each on 16 vCPUs (AMD EPYC, Intel Xeon)."]}